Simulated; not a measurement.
{"formula": "La2SeS", "space_group": "P4/mmm", "property": "relaxed structure and formation energy", "method": {"name": "r²SCAN+rVV10", "program": "dft"}, "notes": ["A learned potential took the relaxation's first steps, and DFT finished it. No distortion of lower symmetry was looked for, except any that an order of spins or orbitals brings, so the crystal may be unstable against one.", "The hull is built from a list of measured and predicted phases of these elements, in the same method. Most of those were relaxed by a learned potential and then loosely by DFT, which in a few left the potential's cell as it was.", "The states at the Fermi level are averaged over about 0.1 eV.", "A label such as La1 counts that element's sites, in the structure's order.", "The formation energy is relative to double hcp La, trigonal Se and orthorhombic S₈."], "values": {"formation_energy_eV_per_atom": -2.351, "energy_above_hull_meV_per_atom": 22, "cohesive_energy_eV_per_atom": 5.91, "band_gap_eV": 0.0, "states_at_fermi_level_per_eV_per_atom": 0.6, "unenhanced_sommerfeld_coefficient_mJ_per_K2_per_mol_of_atoms": 1.42, "density_g_per_cm3": 6.04, "volume_Å3_per_atom": 26.7, "magnetic_order": "none", "dimensions_of_bonding": 3, "is_polar": false, "nearest_neighbours_Å": {"La–S": 2.99, "La–Se": 2.99}, "neighbours": {"La1": "2 Se at 2.99 Å and 4 S at 2.99 Å [LaSe₂S₄ octahedron]", "La2": "2 S at 2.99 Å and 4 Se at 2.99 Å [LaS₂Se₄ octahedron]", "Se": "6 La at 2.99 Å", "S": "6 La at 2.99 Å"}, "lowest_mixture_of_other_formulas": [{"formula": "LaS", "space_group": "Fm-3m", "share_of_atoms": 0.5, "formation_energy_eV_per_atom": -2.466, "structure_is_from": "the Materials Project"}, {"formula": "LaSe", "space_group": "Fm-3m", "share_of_atoms": 0.5, "formation_energy_eV_per_atom": -2.274, "structure_is_from": "the Materials Project"}], "energy_above_that_mixture_meV_per_atom": 19}, "structure": {"cell": {"a": 4.227, "c": 5.977}, "sites": [["La", "1a", 0, 0, 0], ["La", "1d", 0.5, 0.5, 0.5], ["Se", "1b", 0, 0, 0.5], ["S", "1c", 0.5, 0.5, 0]], "relaxed_in": "r²SCAN+rVV10", "before_relaxation": {"source": "a calculated one from the Open Quantum Materials Database", "space_group": "P4/mmm", "cell": {"a": 4.235, "c": 5.988}, "sites": [["La", "1a", 0, 0, 0], ["La", "1d", 0.5, 0.5, 0.5], ["Se", "1b", 0, 0, 0.5], ["S", "1c", 0.5, 0.5, 0]]}}, "notes_on_the_results": {"notes": ["Through its 2 Se and 4 S, La1 shares edges with 12 La, and corners with 6 La (La–Se/S–La 180°). Through its 4 Se and 2 S, La2 shares edges with 12 La, and corners with 6 La (La–S/Se–La 180°).", "The crystal lies 22 meV per atom above another structure of this formula, one from Alexandria in space group R-3m. That structure has a formation energy of −2.372 eV per atom and 26.7 Å³ per atom, and is listed with 4 atoms in its primitive cell. On its own mesh of k-points, that structure's gap is zero in r²SCAN+rVV10.", "No lower state came from starting with parallel or opposed spins."], "on_the_method": {"known_error": "On compounds with a large volume per atom in our tests, it missed measured formation enthalpies by 0.06 eV per atom and volumes by 1.7% on average. Its competing phases and elements may have used any of our builds. Put on one zero, their energies agreed within 0.13 meV per atom in nine of ten, but about one magnetic run in fifty ended in another state."}}, "run_times": {"relaxation_and_ground_state": ["The learned potential PET-MAD, first guess at the structure, which DFT may not use (4 atoms): 10 s on 4 vCPUs (AMD EPYC).", "r²SCAN+rVV10 single point, 11 runs: from 6 s (4 atoms, 288 k-points, light settings) to 22 s (8 atoms, 144 k-points, spin-polarised, light settings) on 4 vCPUs (Intel Xeon), summing to 2.3 min.", "r²SCAN+rVV10 single point (8 atoms, 150 k-points, spin-polarised, light settings): 7 s on 16 vCPUs (Intel Xeon).", "r²SCAN+rVV10 relaxation (4 atoms, 392 k-points, 4 steps): 14 s on 4 vCPUs (Intel Xeon).", "r²SCAN+rVV10 relaxation (4 atoms, 1,936 k-points, 4 steps): 10 s on 16 vCPUs (Intel Xeon).", "r²SCAN+rVV10 single point with band energies (4 atoms, 392 k-points, bands at 207 k-points): 12 s on 4 vCPUs (Intel Xeon).", "Together these used 16 vCPU-minutes."]}}